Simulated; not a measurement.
{"title": "The resistivity that dilute N adds to NiAl", "method": "Plane-wave PAW DFT in our DFT code, at 570 eV with a Fermi–Dirac smearing of 0.1 eV. In a small cell of 64 sites, r²SCAN relaxed each defect from one or more shaken starts with no symmetry, and the lowest end was searched for lower electronic and magnetic states in each functional but LAK, which is run without spin, and only where r²SCAN finds no moment. A moment that gains under 0.01 eV is dropped. That form, and up to two within 0.2 eV of it, were then relaxed with their symmetry held in a large cell of 216 sites at the crystal's own lattice, which chose between them. The resistivity is that of a lone defect in the infinite metal, to all orders in the large cell's self-consistent potential (on 3×3×3 k-points), and is averaged over its equivalent sites and orientations. One at.% is one defect for each 100 of the crystal's atoms. At the Al site, a separate search in that small cell began with the guest in holes beside the empty site, or in the place of an unlike neighbour that had moved onto it. A few of its lowest new ends were further starts, and were ranked in the large cell too. One is taken if it's lower by about 0.02 eV or more. At the Al site, that search had one more start, which was modelled on the lowest form of a wider search of ours, in which learned potentials proposed forms and VASP relaxed them. PBEsol, RPBE and LAK take the same structure, scaled to their own volume of the crystal. It's the cold, dilute limit, with no phonons, clusters or Kondo effect, and with no spin–orbit coupling unless that is named.", "our tests": "In our r²SCAN tests on about ten symmetric defects in six good metals, a denser mesh or a smearing of 0.04 eV changed the resistivity by at most 2%, and a cell of half the size by at most 4% (or 5% for one very weak scatterer). On 28 impurities' places, about twice as many fresh starts of the same kinds found nothing lower by more than about 0.01 eV, but other kinds of start often did. The functionals' spread is no bound on the error. Every guest between the sites also had a separate search, which began with it in a host atom's place. That found a lower form for about one in twelve, all in compounds, and their records give that form or tell of it. About half of all the guests between the sites also had a wider search in VASP, which led to a form lower than ours for about 4% of them, so some of the rest probably have one too. Where H, B, C, N, O, F, P, S, Cl or Ar stands for a host atom, it was also searched from farther off that site. That found a lower form or pair at about one site in five, as their records say. Other guests had that search only in a few roomy hosts. About 600 of the searched sites also had a wider search in VASP, which led to a still lower form or pair at about 4% of them, so some of the rest probably have one too.", "lab check": "This method passed its lab check on elemental metals. The main method differed from the measured residual resistivities of 67 solutes and vacancies, in 12 elemental metals, by 30% on average, where our limit for passing is 35%. The 6 vacancies were off by a factor of 1.6 on average (5 too high), and the 12 solutes in cobalt by a factor of 1.6 on average (11 too low). The worst was a magnetic solute, too low by a factor of 4.9 in r²SCAN, but within a quarter in three other functionals. The main method differed from 6 less certain values, among them Ru's only two, by a factor of 2.3 on average. We found no measurement for Rh, Ir or a compound.", "host": {"formula": "NiAl", "structure": "CsCl type", "space group": "Pm-3m (221)", "a, b and c in r²SCAN, Å": [2.864, 2.864, 2.864]}, "defects": [{"defect": "N between the sites", "the added resistivity in the dilute limit, in µΩ·cm per at.%, as a mean over directions": {"r²SCAN": 12.7, "PBEsol": 12.7, "RPBE": 12.8, "LAK": 12.9}, "the methods' range, as % of their mean": 2, "that resistivity from the small cell, in r²SCAN": {"relaxed": 12.9}, "the relaxed defect, in r²SCAN": {"nearest atoms' distances from it, Å (and those of their sites in the perfect crystal)": ["2 Ni at 1.85 (1.43)", "4 Al at 1.98 (2.03)"], "largest move of a host atom, Å": 0.42, "swelling of the crystal at a fixed number of sites, Å³, from the stress": 9.0, "Bader charge, e": -2.29, "host atoms' median Bader charges, e": {"Ni": -1.94, "Al": 1.95}}, "search": {"starts": 5, "of which ended in this form": 2, "next lowest ends, in r²SCAN": [{"eV higher, in the large cell": 0.09, "nearest atoms": {"Al": 2, "Ni": 4}, "shortest distance, Å": 1.79}]}}, {"defect": "N bound to a vacancy on the Ni site", "the added resistivity in the dilute limit, in µΩ·cm per at.%, as a mean over directions": {"r²SCAN": 13.4, "PBEsol": 13.3, "RPBE": 13.4, "LAK": 13.5}, "the methods' range, as % of their mean": 1, "that resistivity from the small cell, in r²SCAN": {"relaxed": 13.6, "with the host's atoms left on their sites": 12.7}, "the relaxed defect, in r²SCAN": {"nearest atoms' distances from it, Å (and those of their sites in the perfect crystal)": ["1 Ni at 1.91 (1.61)", "4 Al at 1.94 (2.03)"], "largest move of a host atom, Å": 0.31, "distance from the site's middle, Å": 1.26, "swelling of the crystal at a fixed number of sites, Å³, from the stress": 1.8, "Bader charge, e": -2.32, "host atoms' median Bader charges, e": {"Ni": -1.94, "Al": 1.94}}, "search": {"starts": 6, "of which ended in this form": 6}}, {"defect": "N at a vacancy of Ni, near Ni on the Al site", "the added resistivity in the dilute limit, in µΩ·cm per at.%, as a mean over directions": {"r²SCAN": 15.8, "PBEsol": 15.7, "RPBE": 15.7, "LAK": 16.0}, "the methods' range, as % of their mean": 2, "that resistivity from the small cell, in r²SCAN": {"relaxed": 16.0}, "the relaxed defect, in r²SCAN": {"nearest atoms' distances from it, Å (and those of their sites in the perfect crystal)": ["1 Ni at 1.88 (1.60)", "1 Ni at 1.90 (1.26)", "2 Al at 1.92 (2.03)", "1 Al at 1.96 (2.05)"], "largest move of a host atom, Å": 2.35, "distance from the site's middle, Å": 2.02, "its distance from the nearest site, which is Ni's, Å": 1.26, "host atoms that moved over 1 Å": ["Ni by 2.35 Å, to 0.13 Å from the nearest site, which is Al's"], "swelling of the crystal at a fixed number of sites, Å³, from the stress": -1.4, "Bader charge, e": -2.02, "host atoms' median Bader charges, e": {"Ni": -1.94, "Al": 1.94}}, "search": {"starts": 8, "of which ended in this form": 1, "next lowest ends, in r²SCAN": [{"eV higher, in the large cell": 0.09, "nearest atoms": {"Ni": 1, "Al": 4}, "shortest distance, Å": 1.91}, {"eV higher, in the large cell": 1.03, "nearest atoms": {"Ni": 5, "Al": 1}, "shortest distance, Å": 1.78}, {"eV higher, in the large cell": 1.2, "nearest atoms": {"Al": 1, "Ni": 4}, "shortest distance, Å": 1.86}]}}], "where it sits": {"about": "Each place's energy over the lowest one's, in eV, with any host atom that it replaces returned to the crystal. Vibrations are left out, and this doesn't say how much dissolves. Where a neighbour has filled the site, it's that site's atom that is returned, and the energy includes that antisite's, which can be nothing at a bound. The energies depend on the host's chemical potentials, and are given at the two outer bounds, where one of its own point defects costs nothing. A compound that forms a second phase first can stop an eV or more short of either. A functional is left out if those defects lack it, or if in it they would form by themselves. A place that is lowest at both bounds is lowest at any composition, and otherwise these don't settle it.", "at the bound that is rich in Ni": {"between the sites": {"r²SCAN": 0.12, "PBEsol": 0.07, "RPBE": 0.11}, "bound to a vacancy on the Ni site": {"r²SCAN": 0.14, "PBEsol": 0.13, "RPBE": 0.08}, "at a vacancy of Ni, near Ni on the Al site": {"r²SCAN": 0.0, "PBEsol": 0.0, "RPBE": 0.0}}, "at the bound that is rich in Al": {"between the sites": {"r²SCAN": 1.0, "PBEsol": 0.94, "RPBE": 0.94}, "bound to a vacancy on the Ni site": {"r²SCAN": 0.0, "PBEsol": 0.0, "RPBE": 0.0}, "at a vacancy of Ni, near Ni on the Al site": {"r²SCAN": 1.91, "PBEsol": 1.87, "RPBE": 1.73}}, "halfway between those": {"between the sites": {"r²SCAN": 0.49, "PBEsol": 0.44, "RPBE": 0.48}, "bound to a vacancy on the Ni site": {"r²SCAN": 0.0, "PBEsol": 0.0, "RPBE": 0.0}, "at a vacancy of Ni, near Ni on the Al site": {"r²SCAN": 0.88, "PBEsol": 0.87, "RPBE": 0.82}}}, "series": ["The resistivity of N between the sites in conductors for wiring", "The resistivity of foreign atoms between the sites of NiAl", "The resistivity of N in place of an atom in conductors for wiring", "The resistivity of foreign atoms on the Ni site of NiAl", "The resistivity of N paired with a vacancy or a displaced atom in conductors for wiring"], "structures, in r²SCAN": {"crystal": {"primitive vectors, Å": [[2.864, 0.0, 0.0], [0.0, 2.864, 0.0], [0.0, 0.0, 2.864]], "atoms, Å": ["Ni 0 0 0", "Al 1.432 1.432 1.432"], "supercell, in primitive vectors": [[3, 3, 3], [-3, 3, -3], [-3, -3, 3]]}, "N between the sites": {"place in the crystal, Å": [0.0, 0.0, 1.432], "nearest atoms, from there": ["N 0 0 0", "Ni 0 0 -1.848", "Ni 0 0 1.848", "Al -1.399 1.399 0", "Al 1.399 1.399 0", "Al 1.399 -1.399 0", "Al -1.399 -1.399 0", "Ni 2.886 0 -1.463", "Ni 0 -2.886 1.463", "Ni 2.886 0 1.463", "Ni -2.886 0 -1.463", "Ni -2.886 0 1.463", "Ni 0 2.886 -1.463", "Ni 0 2.886 1.463", "Ni 0 -2.886 -1.463", "Al 1.47 -1.47 2.946", "Al 1.47 -1.47 -2.946", "Al -1.47 -1.47 2.946", "Al -1.47 1.47 2.946", "Al 1.47 1.47 2.946", "Al 1.47 1.47 -2.946", "Al -1.47 -1.47 -2.946", "Al -1.47 1.47 -2.946"]}, "N bound to a vacancy on the Ni site": {"place in the crystal, Å": [0.0, 0.0, 0.0], "nearest atoms, from there": ["N 0 1.255 0", "Al -1.369 1.378 1.369", "Al 1.369 1.378 1.369", "Al 1.369 1.378 -1.369", "Al -1.369 1.378 -1.369", "Al 1.41 -1.44 -1.41", "Al 1.41 -1.44 1.41", "Al -1.41 -1.44 -1.41", "Al -1.41 -1.44 1.41", "Ni 0 -2.895 0", "Ni 2.95 -0.031 0", "Ni -2.95 -0.031 0", "Ni 0 -0.031 2.95", "Ni 0 -0.031 -2.95", "Ni 0 3.169 0", "Ni 2.814 -0.004 2.814", "Ni 2.814 -0.004 -2.814", "Ni -2.814 -0.004 2.814", "Ni -2.814 -0.004 -2.814", "Ni 0 -2.862 2.856", "Ni 0 -2.862 -2.856", "Ni 2.856 -2.862 0", "Ni -2.856 -2.862 0", "Ni 0 2.867 -2.873", "Ni 2.873 2.867 0", "Ni -2.873 2.867 0", "Ni 0 2.867 2.873"]}, "N at a vacancy of Ni, near Ni on the Al site": {"place of the site that lost its atom, Å": [1.432, 1.432, 1.432], "nearest atoms, from there": ["Ni -0.079 -0.075 0.079", "N -1.421 -0.17 1.421", "Ni 1.409 1.404 -1.409", "Ni 1.421 -1.429 -1.421", "Ni -1.45 1.462 -1.435", "Ni 1.435 1.462 1.45", "Ni 1.528 -1.494 1.472", "Ni -1.472 -1.494 -1.528", "Ni -1.426 1.714 1.426", "Al -0.04 -2.75 0.04", "Al -2.751 -0.07 0.045", "Al -0.045 -0.07 2.751", "Al 2.797 -0.003 0.018", "Al -0.018 -0.003 -2.797", "Al 0.032 2.871 -0.032", "Al -2.804 -0.059 2.804", "Al 2.855 -0.002 -2.855", "Al 2.865 0.005 2.861", "Al -2.861 0.005 -2.865", "Al 0.001 2.863 -2.864", "Al 2.864 2.863 -0.001", "Al -0.019 -2.879 2.859", "Al -2.859 -2.879 0.019", "Al 0.009 -2.875 -2.874", "Al 2.874 -2.875 -0.009", "Al -2.893 2.915 -0.023", "Al 0.023 2.915 2.893", "Ni -4.287 1.426 1.424", "Ni -1.424 1.426 4.287", "Ni -4.373 -1.46 1.43", "Ni -1.43 -1.46 4.373", "Al -2.841 -2.87 2.841"]}}, "run_times": ["r²SCAN relaxation of the perfect crystal in our DFT code (2 atoms): 6 s on 8 vCPUs (AMD EPYC).", "r²SCAN relaxations from several starts, without symmetry, in our DFT code, 5 runs (64 to 65 atoms): 373 to 1,427 s each on 16 vCPUs (AMD EPYC, AMD EPYC 9755).", "r²SCAN relaxation in our DFT code, 7 runs (216 to 217 atoms): 119 to 854 s each on 16 vCPUs (AMD EPYC, AMD EPYC 9755).", "r²SCAN search for lower electronic states in our DFT code, 3 runs (64 to 65 atoms): 286 to 442 s each on 16 vCPUs (AMD EPYC, Intel Xeon).", "PBEsol stresses of the perfect crystal, for its volume, in our DFT code (2 atoms): 8 s on 8 vCPUs (AMD EPYC).", "PBEsol search for lower electronic states in our DFT code, 3 runs (64 to 65 atoms): 115 to 137 s each on 16 vCPUs (AMD EPYC).", "RPBE stresses of the perfect crystal, for its volume, in our DFT code (2 atoms): 9 s on 8 vCPUs (AMD EPYC).", "RPBE search for lower electronic states in our DFT code, 3 runs (64 to 65 atoms): 124 to 246 s each on 16 vCPUs (AMD EPYC, AMD EPYC 9755).", "r²SCAN residual resistivity in our DFT code, 7 runs (64 to 217 atoms): 42 to 1,380 s each on 16 vCPUs (AMD EPYC, AMD EPYC 9755, Intel Xeon).", "PBEsol residual resistivity in our DFT code, 3 runs (216 to 217 atoms): 192 to 489 s each on 16 vCPUs (AMD EPYC, Intel Xeon).", "RPBE residual resistivity in our DFT code, 3 runs (216 to 217 atoms): 222 to 1,047 s each on 16 vCPUs (AMD EPYC, Intel Xeon).", "LAK stresses of the perfect crystal, for its volume, in our DFT code (2 atoms): 10 s on 8 vCPUs (AMD EPYC).", "LAK residual resistivity in our DFT code, 2 runs (216 to 217 atoms): 326 to 346 s each on 16 vCPUs (AMD EPYC).", "r²SCAN single point on the perfect supercell in our DFT code, 2 runs (64 to 216 atoms): 8 to 15 s each on 16 vCPUs (AMD EPYC).", "PBEsol single point on the perfect supercell in our DFT code (216 atoms): 15 s on 16 vCPUs (AMD EPYC).", "RPBE single point on the perfect supercell in our DFT code (216 atoms): 14 s on 16 vCPUs (AMD EPYC).", "r²SCAN stresses of the perfect crystal, for its volume, in our DFT code (2 atoms): 9 s on 8 vCPUs (AMD EPYC).", "LAK residual resistivity in our DFT code, in which at least one calculation stopped for want of memory: 554 s on 16 vCPUs (AMD EPYC 9755).", "LAK residual resistivity in our DFT code (216 atoms): 28 s on one H100."]}